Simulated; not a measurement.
{"formula": "Ir6Zn5Sn", "space_group": "Immm", "property": "electric field gradients and quadrupole couplings", "method": {"name": "r²SCAN", "program": "dft", "known_error": "These runs use's own PAW data, which differ from the ground state's."}, "notes": ["The gradients are for atoms at rest. Vzz is the tensor's principal value of largest size. A coupling is the size of eQVzz/h, for the isotope's tabulated quadrupole moment Q (Stone, IAEA, INDC(NDS)-0833, 2021). A site's number counts its element's sites in the structure's order.", "Spin–orbit coupling is left out, which can move the gradients at and beside Ir and Sn. In our tests it moved some heavy elements' by next to nothing, and Bi's in Bi₂Se₃ by over half."], "caution": "Some of these results are doubtful; see the notes after them.", "structure": {"cell": {"a": 4.304, "b": 6.084, "c": 12.899}, "sites": [["Ir", "4g", 0, 0.2407, 0], ["Ir", "8l", 0, 0.2546, 0.3309], ["Zn", "2b", 0, 0.5, 0.5], ["Zn", "4i", 0, 0, 0.1682], ["Zn", "4j", 0.5, 0, 0.3329], ["Sn", "2c", 0.5, 0.5, 0]], "relaxed_in": "r²SCAN", "starting_structure": "a calculated one from the Alexandria database"}, "values": {"sites": {"Ir1": {"Vzz_1e21_V_per_m2": -3.08, "asymmetry": 0.37, "Vzz_axis": "along c", "isotope": "191Ir", "quadrupole_coupling_size_MHz": 60.8, "highest_NQR_line_MHz": 31.1}, "Ir2": {"Vzz_1e21_V_per_m2": 1.88, "asymmetry": 0.19, "Vzz_axis": "along its bonds to Sn and Zn", "isotope": "191Ir", "quadrupole_coupling_size_MHz": 37.2, "highest_NQR_line_MHz": 18.7}, "Zn1": {"Vzz_1e21_V_per_m2": 1.29, "asymmetry": 0.28, "isotope": "67Zn", "quadrupole_coupling_size_MHz": 3.82, "highest_NQR_line_MHz": 1.13}, "Zn2": {"Vzz_1e21_V_per_m2": -0.07, "asymmetry": 0.21, "isotope": "67Zn", "quadrupole_coupling_size_MHz": 0.221, "highest_NQR_line_MHz": 0.066}, "Zn3": {"Vzz_1e21_V_per_m2": -0.68, "asymmetry": 0.09, "isotope": "67Zn", "quadrupole_coupling_size_MHz": 1.99, "highest_NQR_line_MHz": 0.597}, "Sn": {"Vzz_1e21_V_per_m2": 0.49, "asymmetry": 0.42}}}, "ground_state": {"method": "r²SCAN", "program": "dft", "energy_above_hull_meV_per_atom": 29, "magnetic_order": "none"}, "notes_on_the_results": {"notes": ["At Ir2, a coarser mesh of k-points changes the gradient by 9%.", "By Löwdin's projections in the DFT code, Ir1's d orbitals hold 8.41 electrons, and dxy + dx²−y² − (dxz + dyz)/2 − dz² is −0.07, with z along the axis of Vzz; Ir2's d orbitals hold 8.42 electrons, and dxy + dx²−y² − (dxz + dyz)/2 − dz² is +0.05, with z along the axis of Vzz. These counts move charge from anions to cations, so they compare only between sites with like neighbours, and to about 0.03 electron. A positive imbalance makes Vzz more positive, but uneven p orbitals, which aren't counted, often outweigh it.", "The gradient at Ir1 and Ir2 is less sure than the known error says.", "At Zn1, Zn2, Zn3 and Sn, a coarser mesh of k-points may change the gradient by up to a quarter, or by 0.04 × 10²¹ V/m² where it is small.", "The remaining notes are on the crystal's structure and ground state.", "Spin–orbit coupling takes the ground state's density of states at the Fermi level from 0.28 to 0.35 per eV per atom."]}, "run_times": {"this_property": ["r²SCAN single point with electric field gradients (12 atoms, 1,125 k-points): 38 s on 4 vCPUs (Intel Xeon).", "r²SCAN single point with electric field gradients on a coarser k-mesh as a check (12 atoms, 540 k-points): 37 s on 4 vCPUs (Intel Xeon).", "r²SCAN single point (12 atoms, 540 k-points): 9 s on 16 vCPUs (AMD EPYC).", "Together these used 7.4 vCPU-minutes."]}}